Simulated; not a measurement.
{"formula": "NiVO3", "space_group": "P-1", "property": "band gap and magnetic moments under pressure", "method": {"name": "r²SCAN+U (U = 2.4 eV on Ni and 1 eV on V), from cells of slightly less and more volume with the shape and atoms relaxed, at 0 K", "program": "dft", "known_error": "In our tests of r²SCAN on nine mostly stiff crystals without moments, the gap's dE/d ln V was on average 1.0 eV from the measured one and its dE/dP 7 meV per GPa, though a soft crystal's error per GPa can be many times that, and those tests say nothing of a magnet's slopes."}, "notes": ["The remaining notes are on the crystal's structure and ground state.", "In our tests on oxides, the gap in r²SCAN with a U missed measured ones by 0.5 eV on average, and was about as often too wide as too narrow.", "r²SCAN+U can choose the wrong magnetic order, or give one to a crystal that really has none."], "values": {"gap_slope_with_pressure_meV_per_GPa": -10.3, "gap_slope_with_log_volume_eV": 2.02, "least_direct_gap_slope_with_log_volume_eV": 1.87, "log_moment_slope_with_log_volume": 0.26, "hydrostatic_bulk_modulus_GPa": 197}, "structure": {"cell": {"a": 4.896, "b": 4.982, "c": 5.366, "alpha": 62.64, "beta": 64.54, "gamma": 61.33}, "sites": [["Ni", "2i", 0.1519, 0.148, 0.0522], ["V", "2i", 0.3571, 0.3385, 0.4433], ["O", "2i", 0.0723, 0.4438, 0.2618], ["O", "2i", 0.265, 0.9367, 0.7364], ["O", "2i", 0.4596, 0.7284, 0.2599]], "relaxed_in": "r²SCAN+U (U = 2.4 eV on Ni and 1 eV on V)", "starting_structure": "a calculated one from the Materials Project"}, "ground_state": {"method": "r²SCAN+U", "program": "dft", "energy_above_hull_meV_per_atom": 12, "band_gap_eV": 1.17, "magnetic_order": "antiferromagnetic"}, "notes_on_the_results": {"notes": ["With 2% less and more volume (steps of 0.02 in ln V), and the shape and atoms relaxed, in the same magnetic order, the pressure changes by +4.13 and −3.74 GPa, which is a bulk modulus of 197 GPa. Each 1% of volume changes a by 0.24%, b by 0.34% and c by 0.39%, and the angles too.", "The r²SCAN+U gap changes by −41 meV when squeezed and by +40 meV when stretched, so dE/d ln V is 2.02 eV and dE/dP is −10.3 meV per GPa.", "The least direct gap changes by −38 meV when squeezed and by +37 meV when stretched, so its dE/d ln V is 1.87 eV and its dE/dP is −9.5 meV per GPa.", "The integral of the spin density's size, which is 0.59 μB per atom, changes by −0.52% when squeezed and by +0.51% when stretched, so d ln m/d ln V is 0.26.", "The remaining notes are on the crystal's structure and ground state.", "The crystal's relaxation began in space group P1 with 10 atoms in the primitive cell, and ended within 0.03 Å of the higher symmetry of space group P-1."]}, "run_times": {"this_property": ["r²SCAN+U relaxation in a fixed cell, 9 runs (20 atoms, 224 k-points, spin-polarised): from 27 s (1 step) to 1.7 min (5 steps) on 16 vCPUs (AMD EPYC), summing to 11 min.", "r²SCAN+U single point with band energies, 3 runs (20 atoms, 224 k-points, bands at 93 k-points, spin-polarised): 30 to 64 s each on 16 vCPUs, summing to 2.1 min.", "Together these used 3.4 vCPU-hours."]}}